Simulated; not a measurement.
{"formula": "LiScGeO4", "space_group": "Pnma", "property": "Bader charges", "method": {"name": "r²SCAN, with Bader's analysis of the density", "program": "our DFT code", "known_error": "In our tests on over 100 crystals, our DFT code's and VASP's mean charges of an element differed by 0.01 e in the median, and by about 0.3 e at most, in perchlorates, where our DFT code's match a calculation with all the electrons."}, "notes": ["A Bader charge is not an oxidation state: in a salt it's usually smaller, and in an alloy it also counts how the atoms share the space.", "Our own script averages the atoms' charges, and gives any maximum of the density on a bond between two like atoms of a non-metal or metalloid to those atoms.", "The remaining notes are on the crystal's structure and ground state.", "The gap in r²SCAN is typically 20 to 30% too narrow, by our tests."], "values": {"mean_charges_e": {"Li": 0.91, "Sc": 2.16, "Ge": 2.41, "O": -1.37}, "mean_basin_volumes_Å3": {"Li": 3.2, "Sc": 8.5, "Ge": 7.7, "O": 14.9}}, "structure": {"cell": {"a": 10.653, "b": 5.992, "c": 4.963}, "sites": [["Li", "4a", 0, 0, 0], ["Sc", "4c", 0.2285, 0.25, 0.4966], ["Ge", "4c", 0.4105, 0.25, 0.052], ["O", "4c", 0.0585, 0.25, 0.2982], ["O", "4c", 0.4037, 0.25, 0.7047], ["O", "8d", 0.1723, 0.5296, 0.7155]], "relaxed_in": "r²SCAN", "starting_structure": "a calculated one from the Materials Project"}, "ground_state": {"method": "r²SCAN", "program": "our DFT code", "energy_above_hull_meV_per_atom": 5, "magnetic_order": "none"}, "run_times": {"this_property": ["Our DFT code, r²SCAN single point with Bader charges (28 atoms, 120 k-points): 15 s on 16 vCPUs (AMD EPYC)."]}}